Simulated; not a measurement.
{"formula": "Ta", "space_group": "P-42_1m", "property": "surface energy and work function", "of": {"face": "(0 0 1)", "terminations": ["4 Ta, with 11 Ta at 1.33 Å beneath it as cut", "11 Ta, with 4 Ta at 1.32 Å beneath it as cut"]}, "method": {"name": "r²SCAN on a slab", "program": "dft", "known_error": "In our r²SCAN tests, work functions were 0.2 eV too low on average and up to 0.7 (37 faces of 16 crystals), and five elements' mean surface energies within 21% of measurement; compounds' are untested."}, "notes": ["The surface stress is rough: in our test on one face of a metal, it went from 0.8 to 1.9 N/m with the mesh and the thickness.", "The cut breaks 53.7 Ta–Ta (2.64 to 3.37 Å) bonds per nm², for the two new faces together.", "The slab's two sides differ, so its energy and stress are their means, and any pair of numbers is in the order of the terminations.", "The slab is bare and stoichiometric. A learned potential (PET-OMat) chose its cut and starting positions, from which r²SCAN relaxed it, with its middle held. A reconstruction may have been missed, and no other thickness was tried.", "The values leave out spin–orbit coupling."], "structure": {"cell": {"a": 10.212, "c": 5.303}, "sites": [["Ta", "2c", 0, 0.5, 0.2526], ["Ta", "4e", 0.1051, 0.6051, 0.7532], ["Ta", "4e", 0.3187, 0.8187, 0.0003], ["Ta", "4e", 0.3188, 0.8188, 0.4987], ["Ta", "8f", 0.0345, 0.8717, 0.7524], ["Ta", "8f", 0.0674, 0.7607, 0.2523]], "relaxed_in": "r²SCAN", "starting_structure": "a measured one from the Crystallography Open Database", "slab": {"atoms": 60, "thickness_A": 10.6, "surface_cell": {"a": 10.21, "b": 10.21, "gamma": 90.0}}}, "values": {"mean_surface_energy_J_per_m2": 2.9, "work_function_eV": [3.72, 4.31], "mean_tensile_surface_stress_averaged_over_directions_N_per_m": 3.2, "outer_atoms_move_out_from_slab_middle_A": [{"Ta": -0.13}, {"Ta": {"least": -0.34, "greatest": 0.0}}]}, "measured": ["Measured on Ta (Im-3m): mean surface energy 2.5 J/m² (at the melting point).", "Measured on Ta (phase not stated): mean surface energy 2.5 J/m² (at melting point).", "Measured on Ta (Im-3m): work function 4.15 eV (single crystal, (001) face)."], "ground_state": {"method": "r²SCAN", "program": "dft", "energy_above_hull_meV_per_atom": 0, "magnetic_order": "none"}, "notes_on_the_results": {"notes": ["Another cut of this face gives 2.76 J/m².", "The remaining notes are on the crystal's structure and ground state.", "The crystal's structure is within 0.1 Å of space group P4_2/mnm."]}, "run_times": {"this_property": ["The learned potential PET-OMat, first guess at the structure, which DFT may not use (30 atoms): 11 s on 4 vCPUs (AMD EPYC).", "The learned potential PET-OMat, screening and relaxations of candidate slabs, 4 runs: from 36 s (at most 112 atoms, 1 face) to 1.9 min (at most 112 atoms, 8 faces) on 16 vCPUs (Intel Xeon), summing to 5.0 min.", "r²SCAN relaxation in a fixed cell, 4 runs (60 atoms, cell with vacuum): from 82 s (16 k-points, 7 steps) to 3.4 min (28 k-points, 7 steps) on 16 vCPUs (AMD EPYC), summing to 9.0 min.", "r²SCAN single point, 7 runs: from 62 s (60 atoms, 36 k-points, cell with vacuum) to 2.9 min (60 atoms, 66 k-points, cell with vacuum) on 16 vCPUs (AMD EPYC), summing to 12 min.", "Together these used 6.8 vCPU-hours.", "These runs were for 4 cuts of its faces together."]}}